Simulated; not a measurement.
{"material": "amorphous Si₄₁N₃₀H₂₉ at 2.366 g/cm³", "family": "covalent amorphous films", "design": {"base": "Si", "second": "N", "second_percent": 30, "third": "H", "third_percent": 29, "fourth": null, "fourth_percent": 0, "packing": 94}, "nominal_atomic_percent": {"H": 29.0, "N": 30.0, "Si": 41.0}, "method": "One cell of this glass, which learned potentials quenched from the melt and DFT then relaxed. One cell's values scatter about the glass's. Springs hindered gas molecules from forming while it was hot, and where there is Si they also hinder any O from bonding to C or H. The density is an input. So fast a quench leaves far more dangling bonds than a real film has, and the composition may really crystallise or unmix. VASP then calculated the cells in r²SCAN+rVV10 at one k-point, without spin. A cell counts as relaxed if no force is over 0.15 eV/Å. A learned potential proposes how the ions follow a strain or a field, and directions in which it slides are pinned. That can leave one cell's modulus a fifth too high. The moduli are Voigt's averages, an upper bound. Neighbours are counted within 0.4 Å of the sum of their covalent radii but not across four-membered rings, and their means are over the atoms other than hydrogen. The mean bond length averages each kind of bond's median, and leaves out bonds to hydrogen. The formation energy is from the elements' crystals and molecules, whose runs had their own cutoff and k-meshes, with no correction. The electrons' responses are plain r²SCAN's. The spectrum is of independent electrons on a finer mesh, with the empty bands raised by HSE06's shift. The index is at 633 nm, from ε∞ in a finite field, with that spectrum's dispersion. A defect's absorption can pull a cell's index below √ε∞.", "check_against_measurements": {"summary": "Against measurements on deposited films, at their measured densities, this method's mean error, and its root-mean-square error in a change, were: Young's modulus 15% high and 31% (9 cases, and 4 with no value); index 31% high and 76% (10 cases, and 7 with no value); dielectric constant κ 4% low and 23% (13 cases, and 1 with no value). Over amorphous materials of all sorts, they were 1% high and 2% for 50 bond lengths, and 1% high and 13% for 53 coordination numbers. The index did no better than predicting no change. No formation energy or thermal conductivity was compared.", "properties": {"Young's modulus": {"bar": "missed, with an error in a change of 31%, against a bar of 22% and 143% for predicting no change", "least_change_taken_as_resolved": "37%"}, "dielectric constant κ": {"bar": "missed, with an error in a change of 23%, against a bar of 15% and 40% for predicting no change", "least_change_taken_as_resolved": "27%"}, "mean bond length": {"bar": "missed, with an error in a change of 2.7% among films, against a bar of 2% and 22% for predicting no change", "least_change_taken_as_resolved": "4%"}, "mean coordination number": {"bar": "missed, with an error in a change of 13% (15% among films), against a bar of 10% and 69% for predicting no change", "least_change_taken_as_resolved": "17%"}}, "failed": {"refractive index": "an error in a change of 76%, against a bar of 3.5% and 18% for predicting no change"}}, "atoms_in_the_cell": {"H": 36, "N": 38, "Si": 52}, "density_g_per_cm3": 2.366, "youngs_modulus_gpa": 127.221, "mean_coordination": 3.567, "mean_bond_length_angstrom": 1.854, "formation_energy_ev_per_atom": -0.495, "pressure_gpa": 2.948, "static_dielectric_constant": 9.452, "refractive_index": 2.338, "bulk_modulus_gpa": 88.359, "shear_modulus_gpa": 50.483, "electronic_dielectric_constant": 5.464, "hse06_gap_between_levels_at_gamma_ev": 1.547, "failures": [], "structure_from_the_learned_potential": {"cubic_cell_side_angstrom": 11.25, "positions_angstrom": {"H": [[9.19, 0.198, 7.286], [3.042, 7.439, 5.718], [8.734, 7.482, 2.707], [4.745, 10.956, 10.621], [1.058, 5.469, 8.875], [8.107, 0.493, 0.221], [2.123, 7.632, 3.521], [6.608, 0.001, 8.155], [2.704, 6.39, 9.957], [0.745, 9.87, 8.187], [2.181, 7.41, 7.822], [7.753, 5.6, 2.119], [8.324, 11.042, 9.276], [0.593, 4.115, 3.843], [2.886, 10.145, 9.223], [5.929, 3.025, 6.162], [6.328, 7.935, 2.964], [2.882, 9.446, 4.142], [6.76, 8.669, 7.159], [5.121, 5.581, 11.027], [10.069, 1.763, 1.704], [0.6, 8.497, 9.908], [10.276, 6.17, 8.783], [8.148, 8.188, 0.327], [5.427, 6.772, 4.827], [7.701, 7.568, 8.853], [2.137, 3.096, 3.831], [0.602, 0.754, 5.763], [0.941, 10.628, 0.026], [8.75, 6.219, 10.633], [8.468, 5.341, 8.287], [3.297, 4.864, 3.902], [5.206, 9.616, 8.985], [5.041, 9.188, 5.737], [10.648, 11.104, 9.725], [6.295, 7.311, 0.695]], "N": [[2.697, 10.856, 6.708], [4.0, 7.918, 1.706], [5.115, 10.477, 3.496], [6.287, 6.024, 7.085], [9.239, 3.707, 6.405], [3.202, 2.348, 6.147], [1.673, 3.975, 11.051], [5.279, 0.531, 5.873], [8.004, 7.374, 5.283], [9.376, 3.114, 3.633], [3.779, 3.415, 1.676], [1.271, 1.932, 1.44], [6.241, 1.66, 10.282], [3.413, 1.84, 10.77], [2.467, 0.629, 4.003], [7.136, 4.84, 4.555], [3.035, 10.419, 1.629], [10.352, 8.663, 4.222], [1.269, 8.356, 1.176], [0.531, 10.674, 2.645], [7.438, 10.134, 5.202], [10.909, 4.278, 1.56], [4.379, 1.233, 8.327], [0.065, 6.255, 11.126], [5.194, 1.048, 1.504], [2.255, 5.774, 1.759], [9.78, 5.602, 4.144], [4.729, 2.448, 3.937], [9.825, 2.31, 8.796], [1.533, 1.184, 8.727], [6.737, 3.215, 2.275], [7.153, 2.649, 8.229], [9.248, 10.064, 1.838], [2.873, 3.591, 8.611], [8.775, 0.933, 6.708], [9.747, 0.252, 4.241], [5.23, 5.588, 2.443], [7.351, 1.574, 4.449]], "Si": [[8.089, 0.109, 1.648], [2.392, 7.45, 2.086], [5.828, 5.007, 9.869], [10.613, 1.818, 4.355], [4.273, 9.391, 0.822], [0.254, 2.398, 8.357], [5.86, 1.992, 5.147], [1.008, 1.068, 2.911], [7.941, 8.825, 6.279], [9.346, 9.059, 0.353], [5.871, 10.737, 1.95], [8.314, 0.345, 5.19], [10.244, 10.135, 3.239], [3.126, 2.236, 4.456], [9.504, 10.181, 9.511], [3.062, 1.982, 9.128], [2.567, 2.758, 0.646], [7.144, 3.113, 9.967], [8.756, 4.351, 4.895], [5.733, 10.309, 5.094], [9.248, 7.285, 4.069], [9.565, 3.226, 10.262], [6.11, 1.295, 8.604], [7.281, 6.192, 8.522], [1.396, 10.054, 1.298], [3.421, 7.016, 8.821], [10.946, 2.645, 0.897], [6.669, 6.289, 5.447], [1.327, 4.971, 5.933], [1.399, 4.125, 9.33], [0.118, 7.947, 11.212], [1.856, 10.824, 8.236], [4.9, 1.076, 11.1], [0.097, 8.906, 5.705], [3.883, 0.86, 6.752], [9.873, 8.921, 7.518], [10.572, 4.406, 3.188], [7.962, 2.132, 2.923], [4.812, 5.354, 7.782], [5.524, 7.208, 1.952], [4.124, 8.965, 9.765], [8.677, 2.441, 7.5], [5.135, 2.524, 2.294], [11.016, 3.251, 6.242], [1.512, 10.869, 5.433], [6.726, 4.837, 2.845], [3.125, 3.948, 6.92], [3.615, 4.929, 2.469], [3.422, 10.528, 3.3], [0.957, 5.164, 0.8], [10.007, 5.6, 10.121], [1.64, 7.168, 6.159]]}}, "structure_relaxed_by_dft": {"cubic_cell_side_angstrom": 11.25, "positions_angstrom": {"H": [[9.263, 0.219, 7.263], [2.981, 7.484, 5.761], [8.75, 7.453, 2.664], [4.659, 10.912, 10.649], [1.159, 5.601, 8.963], [8.074, 0.495, 0.222], [2.156, 7.671, 3.514], [6.604, 11.238, 8.054], [2.872, 6.43, 10.008], [0.641, 10.034, 8.123], [2.123, 7.533, 7.877], [7.743, 5.587, 2.093], [8.224, 11.058, 9.309], [0.518, 3.949, 3.867], [2.739, 10.333, 9.321], [5.93, 3.03, 6.172], [6.302, 7.935, 3.006], [2.806, 9.479, 4.164], [6.711, 8.595, 7.143], [5.185, 5.47, 11.105], [10.09, 1.73, 1.707], [0.632, 8.466, 9.877], [10.327, 6.055, 8.789], [8.177, 8.139, 0.351], [5.39, 6.754, 4.864], [7.7, 7.563, 8.895], [2.097, 3.128, 3.814], [0.556, 0.759, 5.686], [0.922, 10.634, 11.236], [8.731, 6.197, 10.62], [8.51, 5.344, 8.336], [3.289, 4.861, 3.923], [5.21, 9.714, 8.906], [5.006, 9.174, 5.768], [10.553, 11.11, 9.694], [6.369, 7.247, 0.742]], "N": [[2.642, 10.902, 6.725], [4.022, 7.92, 1.662], [5.099, 10.447, 3.502], [6.324, 6.002, 7.11], [9.255, 3.725, 6.399], [3.185, 2.382, 6.14], [1.65, 3.978, 11.042], [5.225, 0.533, 5.847], [7.99, 7.369, 5.253], [9.332, 3.093, 3.629], [3.778, 3.421, 1.67], [1.274, 1.942, 1.429], [6.224, 1.593, 10.261], [3.417, 1.856, 10.762], [2.459, 0.654, 3.972], [7.123, 4.837, 4.556], [3.049, 10.398, 1.591], [10.343, 8.66, 4.21], [1.282, 8.362, 1.156], [0.533, 10.679, 2.613], [7.409, 10.132, 5.25], [10.921, 4.264, 1.567], [4.377, 1.264, 8.307], [0.029, 6.26, 11.156], [5.186, 1.035, 1.509], [2.252, 5.781, 1.767], [9.773, 5.589, 4.131], [4.712, 2.453, 3.929], [9.867, 2.352, 8.795], [1.521, 1.274, 8.706], [6.734, 3.198, 2.279], [7.184, 2.61, 8.24], [9.249, 10.068, 1.806], [2.905, 3.633, 8.628], [8.84, 0.95, 6.685], [9.723, 0.254, 4.196], [5.221, 5.586, 2.466], [7.325, 1.544, 4.453]], "Si": [[8.076, 0.1, 1.648], [2.414, 7.469, 2.076], [5.836, 4.982, 9.878], [10.625, 1.805, 4.369], [4.305, 9.383, 0.721], [0.283, 2.479, 8.318], [5.838, 1.994, 5.146], [1.01, 1.067, 2.897], [7.913, 8.794, 6.296], [9.335, 9.061, 0.321], [5.859, 10.714, 1.959], [8.312, 0.327, 5.196], [10.249, 10.129, 3.217], [3.101, 2.276, 4.449], [9.408, 10.181, 9.468], [3.068, 2.016, 9.121], [2.571, 2.776, 0.629], [7.123, 3.057, 9.978], [8.737, 4.354, 4.9], [5.697, 10.295, 5.111], [9.241, 7.28, 4.044], [9.558, 3.199, 10.28], [6.108, 1.26, 8.57], [7.301, 6.179, 8.56], [1.408, 10.064, 1.258], [3.533, 7.118, 8.856], [10.961, 2.635, 0.895], [6.654, 6.283, 5.461], [1.385, 5.008, 5.817], [1.436, 4.212, 9.311], [0.139, 7.956, 11.186], [1.831, 10.866, 8.295], [4.873, 1.042, 11.099], [0.046, 8.923, 5.73], [3.844, 0.879, 6.749], [9.815, 8.763, 7.574], [10.545, 4.375, 3.187], [7.948, 2.114, 2.937], [4.812, 5.393, 7.789], [5.537, 7.204, 1.96], [4.888, 8.601, 9.848], [8.708, 2.451, 7.499], [5.127, 2.517, 2.285], [11.042, 3.317, 6.217], [1.504, 10.86, 5.421], [6.716, 4.826, 2.843], [3.135, 3.991, 6.92], [3.608, 4.926, 2.489], [3.405, 10.514, 3.273], [0.953, 5.173, 0.807], [9.998, 5.568, 10.145], [1.607, 7.205, 6.298]]}}, "run_times": ["melt and quenches on learned NEPs in LAMMPS, and an anneal on PET-MAD-S 1.6, 6 runs (125 to 126 atoms): 5,093 to 6,579 s each on 4 vCPUs (AMD EPYC).", "r²SCAN+rVV10 relaxation in VASP, 6 runs (125 to 126 atoms): 405 to 4,115 s each on 16 vCPUs (AMD EPYC).", "r²SCAN response to a field in VASP, 4 runs (125 to 126 atoms): 969 to 1,302 s each on 16 vCPUs (AMD EPYC, Intel Xeon).", "r²SCAN+rVV10 force constants in VASP, 4 runs (125 to 126 atoms): 725 to 873 s each on 16 vCPUs (AMD EPYC, Intel Xeon).", "r²SCAN+rVV10 elastic constants in VASP, 6 runs (125 to 126 atoms): 729 to 1,375 s each on 16 vCPUs (AMD EPYC, Intel Xeon).", "HSE06 levels in VASP, 4 runs (125 to 126 atoms): 118 to 181 s each on 16 vCPUs (AMD EPYC, Intel Xeon).", "r²SCAN optical spectrum in VASP, 4 runs (125 to 126 atoms): 487 to 755 s each on 16 vCPUs (AMD EPYC)."]}